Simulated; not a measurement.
{"formula": "Y6SeO12", "space_group": "R-3", "property": "point defect", "of": {"defect": "N on O's site", "site": ["O", "18f", 0.0436, 0.1772, 0.8925]}, "method": {"name": "HSE06 supercell at one k-point, with the atoms held where r²SCAN left them after a search in PBEsol, and corrected for its size", "program": "VASP 6.6.1, with our DFT code for the band gap and the permittivities, and pydefect 0.10.1 for the correction"}, "notes": ["Charges from +1 to −1 were calculated, in a supercell of 76 atoms whose images lie 9.7 Å apart. There, at one mean-value k-point, away from Γ, VASP relaxed twelve defect structures with PBEsol, and then, with r²SCAN, the best at each charge that the defect held. A relaxation stops, often at its first step in the second functional, once it is predicted to gain under 4 meV more in the first or 8 meV in the second, and that gain is counted. One that runs out of steps may have up to 50 meV left. The size correction (after Kumagai and Oba) uses a static permittivity of 14.3 to 15.6 by axis. Of two sites it is on the one that is lowest at a charge of −1, by 1.38 eV in PBEsol. Its other charges were started only there, and on another site its levels may differ.", "Each charge's spin was chosen at a k-point that splits degenerate levels, and in PBEsol unless another came close there, so a higher one may be the true one. Only the nearest neighbours are listed, so longer bonds may be left out.", "The remaining notes are on the crystal's structure and ground state.", "The gap in r²SCAN is typically 20 to 30% too narrow, by our tests."], "caution": "Some of these results are doubtful; see the notes after them.", "structure": {"cell": {"a": 9.664, "c": 9.29}, "sites": [["Y", "18f", 0.045, 0.2554, 0.6456], ["Se", "3a", 0, 0, 0], ["O", "18f", 0.0337, 0.2266, 0.4033], ["O", "18f", 0.0436, 0.1772, 0.8925]], "relaxed_in": "r²SCAN", "starting_structure": "a guess, made by putting other elements into another crystal's structure, and relaxing or resizing it with learned potentials"}, "values": {"host_band_gap_eV": 3.92, "stable_charges": [1, 0, -1], "transition_levels": [{"charges": "+1/0", "above_valence_band_eV": 1.32, "below_conduction_band_eV": 2.59}, {"charges": "0/-1", "above_valence_band_eV": 2.17, "below_conduction_band_eV": 1.75}]}, "ground_state": {"method": "r²SCAN", "program": "our DFT code", "energy_above_hull_meV_per_atom": 8, "magnetic_order": "none"}, "notes_on_the_results": {"notes": ["VASP then ran HSE06 on three of the defect's structures and on the perfect cell, with the atoms held. Those are the states that were stable in r²SCAN or might become so, and the hybrid hasn't tested any other charge. The valence-band top is the perfect cell's highest level, moved by r²SCAN's step from its k-point to the true top, and the gap of 3.9 eV is HSE06's by our DFT code.", "As the Fermi level rises through the gap, the defect's charge goes from +1 to 0, then −1. (+1/0) lies 1.32 eV above the valence-band top and 2.59 eV below the conduction-band bottom. (0/−1) lies 2.17 eV above the valence-band top and 1.75 eV below the conduction-band bottom.", "Counting from the valence-band top, the study from r²SCAN's energies, in the same gap, has (+1/0) at 1.34 eV; (0/−1) at 2.14 eV.", "At a charge of −1, it has 1 Se at 1.79 Å and 3 Y at 2.36 to 2.51 Å, where O had 1 Se at 1.84 Å and 3 Y at 2.41 to 2.61 Å. At a charge of 0, with one unpaired electron and 77% of the atoms' spin on one N, it has 1 Se at 1.85 Å and 3 Y at 2.44 to 2.75 Å, where O had 1 Se at 1.84 Å and 3 Y at 2.41 to 2.61 Å. At a charge of +1, with two unpaired electrons and 73% of the atoms' spin on one N, it has 1 Se at 1.87 Å and 3 Y at 2.62 to 2.80 Å, where O had 1 Se at 1.84 Å and 3 Y at 2.41 to 2.61 Å.", "HSE06 often makes so wide a gap too narrow, by a few tenths of an eV or, in the widest, by over 2 eV, so levels may lie further from one edge or both than is given, and one just inside the true gap may be missed."], "on_the_method": {"known_error": "Only two deep acceptors' levels were checked, which were 0.06 and 0.13 eV deeper than measured."}}, "run_times": {"this_property": ["Our DFT code, r²SCAN single point (19 atoms, 54 k-points): 7 s on 4 vCPUs (Intel Xeon).", "Our DFT code, HSE06 single point with band energies (19 atoms, 54 k-points, bands at 1 k-point): 68 s on 16 vCPUs (Intel Xeon).", "Our DFT code, r²SCAN single point with band energies (19 atoms, 100 k-points, bands at 4 k-points): 12 s on 4 vCPUs (Intel Xeon).", "Our DFT code, r²SCAN DFPT Γ-point phonons, permittivity and Born charges with their ground state (19 atoms, 81 k-points, further k-points of its own for the field's response): 54 s on 16 vCPUs (AMD EPYC).", "pydefect, finite-size charge corrections, 13 runs: 2 to 5 s each on 4 vCPUs, summing to 39 s.", "Its runs, timed or not, include those on the perfect crystal, and the semilocal search for the defect's structures."]}}